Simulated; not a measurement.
{"formula": "Sm2ZrS5", "space_group": "Pnma", "property": "orbital make-up of the electronic states", "method": {"name": "r²SCAN, with Löwdin's projections of the states", "program": "our DFT code", "known_error": "In our tests on 61 crystals, our DFT code and VASP agreed within 0.05 eV on a centre and 1 point on a share nine times in ten, but another choice of orbitals often changes a share by 10 to 60% of itself, and typically moves a centre by 0.1 eV, or by 0.3 for an early metal's d and 0.7 for a metal's p."}, "notes": ["Our DFT code projects the states on free atoms' orbitals, made orthogonal by Löwdin's method, and our own script averages over energy, so counts and shares are approximate.", "A shell's centre is the mean energy of the middle 80% of its filled states, over all its element's atoms, and its marks are the means around their 10% and 90% points. Its count includes its share of the bonds, so a formally empty shell has one too.", "Energies are from the valence-band top, and states are counted down to −17 eV. A shell may have gaps between its marks, so its centre is a mean and needn't be a level. Weight in a distant band can pull a mark far out, and the centre too.", "The shares of the highest filled and the lowest empty state are means over any states that are degenerate with them. Those within 0.3 eV can differ, since a flatter band nearby can outweigh that state.", "The rest of the states lies in shells that aren't named, such as most elements' outer s, or in no orbital, as between the atoms. Most metals' empty p shells aren't projected on, so their neighbours' counts and shares take in part of that weight.", "The d shell of Sm is wide enough to take in part of the neighbours' states, so its weight in the filled states can be too high.", "The remaining notes are on the crystal's structure and ground state.", "Sm is calculated as trivalent, with its 4f electrons held in the core, so their moment and levels are left out. Its PAW file is pslibrary's, regenerated with an added f projector that was set by agreement with VASP.", "Sm's empty 4f level may really lie below the conduction band, and narrow the gap.", "The gap in r²SCAN is typically 20 to 30% too narrow, by our tests."], "values": {"filled_shells": {"Sm 5d": {"electrons_per_atom": 1.8, "centre_eV": null, "lower_mark_eV": null, "upper_mark_eV": -1.2}, "Zr 4d": {"electrons_per_atom": 2.6, "centre_eV": null, "lower_mark_eV": null, "upper_mark_eV": -1.2}, "S 3p": {"electrons_per_atom": 4.7, "centre_eV": -2.5, "lower_mark_eV": -4.3, "upper_mark_eV": -0.9}}, "shares_within_0.3_eV_of_the_valence_band_top_percent": {"S 3p": 91, "Zr 4d": 3, "Sm 5d": 3, "the rest": 3}, "shares_within_0.3_eV_of_the_conduction_band_bottom_percent": {"Sm 5d": 64, "Zr 4d": 16, "S 3p": 10, "the rest": 10}, "shares_of_the_highest_filled_state_percent": {"S 3p": 95, "Sm 5d": 2, "Zr 4d": 1, "the rest": 2}, "shares_of_the_lowest_empty_state_percent": {"Sm 5d": 73, "S 3p": 10, "Zr 4d": 8, "the rest": 10}}, "structure": {"cell": {"a": 11.648, "b": 7.893, "c": 7.342}, "sites": [["Sm", "8d", 0.1775, 0.0017, 0.0277], ["Zr", "4c", 0.4929, 0.25, 0.0761], ["S", "4c", 0.207, 0.25, 0.315], ["S", "4c", 0.3171, 0.25, 0.8368], ["S", "4c", 0.4962, 0.25, 0.4462], ["S", "8d", 0.09, 0.036, 0.6622]], "relaxed_in": "r²SCAN", "starting_structure": "a calculated one from the Materials Project"}, "ground_state": {"method": "r²SCAN", "program": "our DFT code", "energy_above_hull_meV_per_atom": 0, "magnetic_order_without_4f_moments": "none"}, "notes_on_the_results": {"notes": ["Part of Sm 5d lies far down, among the s bands, which pull its lower mark down to −12.0 eV, and can pull its centre too, which comes out at −3.79 eV, so neither is given as a value.", "Part of Zr 4d lies far down, among the s bands, which pull its lower mark down to −9.9 eV, and can pull its centre too, which comes out at −3.34 eV, so neither is given as a value."]}, "run_times": {"this_property": ["Our DFT code, r²SCAN single point with density of states (32 atoms, 48 k-points, 280-point k-mesh for the density of states): 99 s on 16 vCPUs (AMD EPYC)."]}}